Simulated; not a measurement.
{"case": "P in place of Ge or Si at the interface of C49-TiSi₂(010) on Si₀.₅Ge₀.₅(001)", "method": "The results below are calculated by density functional theory, and not measured. Each follows the name of its functional. The learned potential PET-MAD relaxed 352 starting structures. From its lowest and displacements of the best, r²SCAN in our DFT code (PAW, 500 eV, Gaussian smearing of 0.1 eV) relaxed 28 to 0.02 eV/Å on a shifted 3×3 k-mesh, and gave the listed sites' values on 5×5. The slab has a dipole correction. Its two ends are held, at the distance that PET-MAD's relaxation or else the clean cell gave, unless r²SCAN's stress across it was over 0.3 GPa and so reset that. HSE06, also in our DFT code, ran on the whole cell at r²SCAN's structures. Its value is its difference from r²SCAN on 3×3, added to r²SCAN's. Taking that on 2×2 instead moves the energies and shifts that are given by up to 0.03 eV. For 5 of HSE06's sites our DFT code warned that a state with a gap or unpaired electrons might lie lower, which wasn't pursued. Band edges are the bulk crystal's in the same functional, placed in the cell by the potential at its atoms. For the lower density, only each region's lowest site, and any undistorted rival of a distorted one, were relaxed again by r²SCAN in a wider cell, with spin where they had it and values on 3×3. The meshes leave a change of under about 0.03 eV between the densities unresolved. A site has spin only where a moment is given. Nothing has spin–orbit coupling.", "check_against_measurements": "This method failed its check against measurements: r²SCAN missed 14 segregation and partition energies at silicides and germanides by 0.46 eV (root mean square), against 0.28 eV for guessing zero, though nearly all of those rest on one study each and about half weren't at equilibrium. Its shifts at the lowest site missed 22 measured changes in the effective barrier, mostly at unknown densities of dopant, by 0.26 eV, against 0.29 eV for guessing no change, and had the right sign for only 11 of the 15 that were 0.1 eV or more. No measurement tested the segregation energy from the semiconductor's interior, which site is lowest, the barriers themselves, or any value in HSE06 or at the lower density.", "numerical_checks": "In 24 cases at contacts, r²SCAN single points in VASP came within 0.08 eV of our DFT code's for one segregation energy each and any shift, and a finer k-mesh moved those by up to 0.04 eV. A longer search found no lower site for that energy but for a form of Se in Si that only a dense sheet can take. A slab thinner by a fifth moved four dopants' energies at one contact by up to 0.07 eV from the semiconductor's interior and 0.13 eV from the metal's.", "limits": "This is one ordered interface at 0 K, with one dopant atom in each cell. It has no steps, dislocations, vacancies, clusters or second phases, which can dominate a real sample, and nothing tests whether so much of the dopant would dissolve.", "interface": "Calculated figures here are r²SCAN's, unless another method is named. C49-TiSi₂ (space group Cmcm, with a = 3.53, b = 13.52 and c = 3.57 Å before straining) is laid with its (010) face on Si₀.₅Ge₀.₅(001), and its [1 0 1] direction along the semiconductor's [2 1 0]. The semiconductor has r²SCAN's own lattice, and the contact is strained to fit it, by −1.0% both along that direction and across it, with a shear strain of 0.5%. That leaves it under a mean compression of 2.8 GPa, which a relaxed film lacks. That stress raises a dopant's energy inside the contact by about 0.09 eV for each 5 Å³ that it adds, and does the opposite for one that shrinks the crystal. This orientation was picked because it fits a small cell, and needn't be the one in which a real film grows. The SiGe is an ordered stand-in for the random alloy, in which every atom has two Si and two Ge neighbours. The Si₀.₅Ge₀.₅ ends in a plane of 2 Si and 2 Ge, with 1 bond between those atoms. The next plane has 5 Si, and the one over it 5 Ti. The bonds from the semiconductor to the contact, up to 1.2 times the sum of the covalent radii, are 3 Ge–Si of 2.45 to 2.68 Å, 2 Si–Si of 2.37 to 2.39 Å, 2 Si–Ti of 2.64 to 2.83 Å and 2 Ge–Ti of 2.68 to 2.81 Å. The slab has 29 Å of the semiconductor under 17 Å of the contact. The contact's far face is held on the strained crystal's sites, and is bare. Hydrogen closes every bond of the semiconductor's far face. The learned potential PET-MAD searched over where each crystal ends and how the two lie, with single atoms of Ti and Si added or removed, and r²SCAN relaxed 10 of its lowest structures. The lowest of those was taken. Short anneals with that potential then found no lower arrangement of the same atoms, and in r²SCAN another is only 0.16 eV higher. The search may have missed a lower structure, and kept only abrupt ones, so any mixing or further reaction of the two crystals is left out. The structure wasn't compared with a measured one.", "definitions": "The segregation energy is that of the cell with P on the lowest site found at the interface, less that with it on the lowest found in one side's interior, both in place of Ge or Si. It is negative where the dopant prefers the interface, which reaches from about 4.0 Å under the boundary to 4.6 Å over it. The boundary is the height at which Si₀.₅Ge₀.₅, below, meets C49-TiSi₂. The energies in sites count from that lowest site at the interface. Every cell is neutral and has one dopant, so in an interior too the dopants form a sheet. Its carriers can pass to the other side, 1 to 2 nm away, so that reference isn't a bulk crystal's at a set Fermi level. The shift is the doped cell's barrier for electrons less the clean cell's, from the electrostatic potential at the deep atoms of each side, so that it includes any band bending in the first 1 to 2 nm. The barrier for holes changes by as much the other way. A barrier lies between the Fermi level and a band edge of bulk Si₀.₅Ge₀.₅, and is negative where the Fermi level is in that band. P was also tried in place of Ti or as an interstitial, with DFT only where the potential put that near the lowest. Sites that replace different atoms are compared at the chemical potentials that the crystals Si, Ge and TiSi₂ set.", "warnings": ["Some of these results are doubtful; see the notes after them."], "dopant_density_in_1e14_per_cm2": 1.62, "segregation_energy_eV": {"from the interior of Si₀.₅Ge₀.₅": {"r2SCAN": -1.77, "HSE06": -1.81}, "from the interior of C49-TiSi₂": {"r2SCAN": -1.08, "HSE06": -1.08}}, "electron_barrier_shift_eV": {"r2SCAN": 0.07, "HSE06": 0.09}, "lowest_site_at_the_interface": {"relaxed_in": "r2SCAN", "place": "the first atomic layer of C49-TiSi₂", "sort": "in place of Si", "height_over_the_boundary_A": 0.8, "neighbours": "1 Si at 2.23 Å and 4 Ti at 2.54 to 2.61 Å", "replaces_atom": 100}, "partition_energy_eV": {"inside C49-TiSi₂ less inside Si₀.₅Ge₀.₅": {"r2SCAN": -0.7, "HSE06": -0.73}}, "barriers_eV": {"r2SCAN": {"clean": {"for electrons": 0.39, "for holes": 0.2}, "doped": {"for electrons": 0.46, "for holes": 0.13}}, "HSE06": {"clean": {"for electrons": 0.53, "for holes": 0.4}, "doped": {"for electrons": 0.62, "for holes": 0.31}}}, "at_a_lower_density_in_r2SCAN": {"dopant_density_in_1e14_per_cm2": 0.81, "segregation_energy_eV": {"from the interior of Si₀.₅Ge₀.₅": -1.67, "from the interior of C49-TiSi₂": -1.05}, "electron_barrier_shift_eV": 0.05, "neighbours_at_the_interface": "1 Si at 2.23 Å and 4 Ti at 2.54 to 2.62 Å"}, "sites": [{"relaxed_in": "r2SCAN", "place": "the interior of Si₀.₅Ge₀.₅", "sort": "in place of Ge", "height_over_the_boundary_A": -16.2, "neighbours": "2 Si at 2.36 Å and 2 Ge at 2.44 Å", "replaces_atom": 46, "counts_as_the_interface": false, "energy_eV": {"r2SCAN": 1.77, "HSE06": 1.81}, "raises_the_upper_ends_levels_against_the_lowers_by_eV": {"r2SCAN": 0.54}}, {"relaxed_in": "r2SCAN", "place": "the interior of Si₀.₅Ge₀.₅", "sort": "in place of Si", "height_over_the_boundary_A": -14.8, "neighbours": "2 Si at 2.36 Å and 2 Ge at 2.44 Å", "replaces_atom": 47, "counts_as_the_interface": false, "energy_eV": {"r2SCAN": 1.84}, "raises_the_upper_ends_levels_against_the_lowers_by_eV": {"r2SCAN": 0.53}}, {"relaxed_in": "r2SCAN", "place": "the sixth atomic layer of Si₀.₅Ge₀.₅", "sort": "in place of Ge", "height_over_the_boundary_A": -7.8, "neighbours": "2 Si at 2.36 Å and 2 Ge at 2.42 to 2.44 Å", "replaces_atom": 86, "counts_as_the_interface": false, "energy_eV": {"r2SCAN": 1.66}, "raises_the_upper_ends_levels_against_the_lowers_by_eV": {"r2SCAN": 0.45}}, {"relaxed_in": "r2SCAN", "place": "the third atomic layer of Si₀.₅Ge₀.₅", "sort": "in place of Si", "height_over_the_boundary_A": -3.8, "neighbours": "2 Si at 2.30 Å and 2 Ge at 2.42 to 2.48 Å", "replaces_atom": 79, "counts_as_the_interface": true, "energy_eV": {"r2SCAN": 1.25, "HSE06": 1.2}, "electron_barrier_shift_eV": {"r2SCAN": -0.4, "HSE06": -0.47}}, {"relaxed_in": "r2SCAN", "place": "the first atomic layer of Si₀.₅Ge₀.₅", "sort": "in place of Si", "height_over_the_boundary_A": -0.9, "neighbours": "2 Si at 2.30 to 2.31 Å, 1 Ge at 2.39 Å and 1 Ti at 2.63 Å", "replaces_atom": 83, "counts_as_the_interface": true, "energy_eV": {"r2SCAN": 0.77}, "electron_barrier_shift_eV": {"r2SCAN": -0.09}}, {"relaxed_in": "r2SCAN", "place": "the first atomic layer of C49-TiSi₂", "sort": "in place of Si", "height_over_the_boundary_A": 0.8, "neighbours": "1 Si at 2.23 Å and 4 Ti at 2.54 to 2.61 Å", "replaces_atom": 100, "counts_as_the_interface": true, "energy_eV": {"r2SCAN": 0.0, "HSE06": 0.0}, "electron_barrier_shift_eV": {"r2SCAN": 0.07, "HSE06": 0.09}}, {"relaxed_in": "r2SCAN", "place": "the first atomic layer of C49-TiSi₂", "sort": "in place of Si", "height_over_the_boundary_A": 0.8, "neighbours": "1 Si at 2.34 Å and 4 Ti at 2.45 to 2.68 Å", "replaces_atom": 106, "counts_as_the_interface": true, "energy_eV": {"r2SCAN": 0.31}, "electron_barrier_shift_eV": {"r2SCAN": 0.06}}, {"relaxed_in": "r2SCAN", "place": "the first atomic layer of C49-TiSi₂", "sort": "in place of Si", "height_over_the_boundary_A": 0.9, "neighbours": "1 Ge at 2.31 Å and 4 Ti at 2.51 to 2.59 Å", "replaces_atom": 124, "counts_as_the_interface": true, "energy_eV": {"r2SCAN": 0.11, "HSE06": 0.12}, "electron_barrier_shift_eV": {"r2SCAN": 0.09, "HSE06": 0.12}}, {"relaxed_in": "r2SCAN", "place": "the first atomic layer of C49-TiSi₂", "sort": "in place of Si", "height_over_the_boundary_A": 0.9, "neighbours": "1 Ge at 2.45 Å and 4 Ti at 2.45 to 2.62 Å", "replaces_atom": 112, "counts_as_the_interface": true, "energy_eV": {"r2SCAN": 0.32}, "electron_barrier_shift_eV": {"r2SCAN": 0.04}}, {"relaxed_in": "r2SCAN", "place": "the interior of C49-TiSi₂", "sort": "in place of Si", "height_over_the_boundary_A": 7.7, "neighbours": "2 Si at 2.35 to 2.36 Å and 6 Ti at 2.54 to 2.71 Å", "replaces_atom": 130, "counts_as_the_interface": false, "energy_eV": {"r2SCAN": 1.08, "HSE06": 1.08}}, {"relaxed_in": "r2SCAN", "place": "the interior of C49-TiSi₂", "sort": "in place of Si", "height_over_the_boundary_A": 10.4, "neighbours": "4 Si at 2.50 Å and 4 Ti at 2.61 to 2.63 Å", "replaces_atom": 140, "counts_as_the_interface": false, "energy_eV": {"r2SCAN": 1.24}}], "change_in_an_electrons_potential_energy": {"about": "In r²SCAN, with the dopant on that lowest site: the median over the other atoms in slices of 4 Å, against the deep atoms of Si₀.₅Ge₀.₅.", "height_over_the_boundary_A": [-29, -26, -22, -18, -13, -10, -6, -2, 3, 7, 10, 14, 17], "eV": [0.0, 0.0, 0.0, 0.0, 0.0, 0.0, 0.0, 0.01, -0.03, -0.06, -0.06, -0.07, -0.07]}, "structures": {"about": "Cartesian positions in Å, both relaxed in r²SCAN. The doped one has the lowest site at the interface, and began from PET-MAD's relaxed structure. Atoms count from 1.", "cell": [[5.5488, 5.5488, 0.0], [-5.5488, 5.5488, 0.0], [0.0, 0.0, 61.5649]], "boundary_z": 37.86, "held_atoms": [1, 2, 3, 5, 17, 18, 19, 21, 33, 34, 35, 36, 37, 38, 39, 40, 141, 143, 144, 149, 151, 152, 157, 159, 160, 165, 167, 168, 173, 175, 176], "clean": ["Si -1.582 3.877 7.877", "Ge 1.146 6.705 7.832", "Si -0.002 8.294 9.186", "Si -1.340 6.912 10.558", "Ge -2.709 5.556 9.133", "Ge -4.159 4.162 10.533", "Si -0.030 11.051 11.935", "Si -1.361 9.669 13.323", "Ge -2.748 8.291 11.929", "Ge 1.350 1.354 13.316", "Si -0.029 2.739 14.712", "Si 4.187 6.904 16.099", "Ge 2.804 5.519 14.704", "Ge 1.355 4.133 16.095", "Si -0.030 5.520 17.485", "Ge -2.745 2.747 17.486", "Si -1.583 9.426 7.876", "Ge 1.146 1.156 7.832", "Si -0.001 2.745 9.186", "Si -1.340 1.363 10.557", "Ge 2.839 5.557 9.132", "Ge 1.390 4.162 10.533", "Si -0.029 5.502 11.935", "Si -1.361 4.120 13.323", "Ge 2.800 8.291 11.928", "Ge 1.351 6.903 13.316", "Si -0.029 8.288 14.711", "Si -1.362 6.904 16.097", "Ge -2.745 5.518 14.704", "Ge 1.355 9.681 16.096", "Si -0.030 11.068 17.487", "Ge -2.745 8.295 17.484", "H -2.648 2.873 7.648", "H -1.130 4.266 6.517", "H 0.110 5.599 7.601", "H 1.552 7.171 6.435", "H -2.649 8.422 7.647", "H -1.129 9.815 6.517", "H -5.438 5.599 7.603", "H 1.552 1.621 6.434", "Si -1.361 4.136 18.875", "Ge 1.353 6.910 18.874", "Si -0.031 8.298 20.265", "Si -1.362 6.913 21.655", "Ge -2.745 5.525 20.263", "Ge 1.354 9.689 21.651", "Si 5.518 5.531 23.037", "Si -1.360 9.697 24.429", "Ge -2.746 8.302 23.046", "Ge 1.349 1.367 24.432", "Si -0.033 2.757 25.822", "Si -1.364 1.373 27.217", "Ge 2.805 5.535 25.821", "Ge 1.354 4.148 27.205", "Si -0.034 5.550 28.578", "Ge -2.742 2.758 28.618", "Si -1.362 9.683 18.875", "Ge 1.354 1.362 18.874", "Si -0.029 2.751 20.263", "Si -1.362 1.365 21.648", "Ge 2.802 5.523 20.263", "Ge 1.354 4.139 21.656", "Si -0.031 5.529 23.046", "Si -1.365 4.140 24.431", "Ge -2.745 2.753 23.038", "Ge 1.356 6.920 24.431", "Si -0.026 8.314 25.817", "Si -1.363 6.923 27.187", "Ge -2.753 5.525 25.819", "Ge 1.352 9.695 27.227", "Si 5.511 5.539 28.615", "Ge -2.743 8.301 28.581", "Si -1.349 4.174 29.978", "Ge 1.338 6.918 29.994", "Si -0.038 8.316 31.386", "Si -1.367 6.929 32.778", "Ge -2.742 5.541 31.379", "Ge 1.355 9.706 32.771", "Si -0.046 0.081 34.066", "Si 4.239 4.278 35.501", "Ge -2.695 8.297 34.242", "Ge 1.319 1.363 35.595", "Si 0.000 2.793 37.016", "Ge 2.780 5.544 36.977", "Si -1.378 9.682 29.986", "Ge 1.362 1.386 29.989", "Si -0.005 2.806 31.364", "Si -1.366 1.388 32.647", "Ge 2.767 5.500 31.374", "Ge 1.348 4.147 32.866", "Si -0.097 5.554 34.225", "Si -1.397 4.051 35.541", "Ge 2.817 8.243 34.088", "Ge 1.342 6.957 35.579", "Si 0.414 8.819 36.805", "Ge -3.251 5.007 36.818", "Ti 1.372 9.676 39.329", "Ti -0.823 8.578 43.480", "Si 1.387 9.680 44.101", "Si -0.865 8.562 38.808", "Si 0.834 8.005 41.447", "Si -0.272 10.240 41.442", "Ti -3.046 7.458 39.523", "Ti 0.282 0.792 43.486", "Si -3.049 7.454 44.080", "Si 0.173 0.846 38.847", "Si -3.610 5.803 41.442", "Si 0.833 2.465 41.477", "Ti -0.785 3.019 39.524", "Ti 2.491 7.469 43.488", "Si -0.835 3.016 44.086", "Si 2.590 7.430 38.870", "Si 4.160 6.902 41.475", "Si -2.504 3.566 41.447", "Ti 3.556 5.240 39.526", "Ti 1.388 4.129 43.513", "Si 3.609 5.245 44.085", "Si 1.386 4.123 38.400", "Si 3.037 3.569 41.476", "Si 1.943 5.793 41.482", "Ti 0.274 6.353 39.535", "Ti -1.952 5.231 43.478", "Si 0.273 6.354 44.080", "Si -1.919 5.229 38.910", "Si -0.261 4.691 41.480", "Si -1.388 6.906 41.473", "Ti -3.608 5.793 46.298", "Si -0.280 10.235 45.687", "Ti 3.052 3.575 46.294", "Si 0.834 2.462 45.677", "Ti -0.277 4.685 46.294", "Si -2.495 3.575 45.687", "Ti 4.161 6.905 46.295", "Si 1.940 5.799 45.677", "Ti 0.832 8.016 46.297", "Si -1.388 6.904 45.679", "Ti -0.278 10.235 50.282", "Si -3.607 5.796 50.946", "Si 1.387 9.679 48.298", "Si 0.278 0.801 48.299", "Ti -3.052 7.461 53.073", "Si 0.277 0.802 52.583", "Si -3.607 5.796 55.065", "Si 0.832 2.467 55.065", "Ti 0.832 2.466 50.280", "Si 3.051 3.576 50.946", "Si -3.052 7.460 48.296", "Si 1.387 4.131 48.296", "Ti 3.606 5.241 53.073", "Si 1.387 4.131 52.585", "Si 3.051 3.577 55.065", "Si 1.942 5.796 55.065", "Ti -2.498 3.576 50.282", "Si -0.278 4.686 50.946", "Si -0.832 3.021 48.296", "Si -1.941 5.240 48.298", "Ti 0.277 6.351 53.073", "Si -1.943 5.241 52.583", "Si -0.278 4.686 55.065", "Si -1.388 6.906 55.065", "Ti 1.942 5.795 50.280", "Si 4.161 6.905 50.946", "Si 3.606 5.241 48.296", "Si 2.496 7.460 48.298", "Ti -0.833 3.022 53.073", "Si 2.496 7.461 52.583", "Si 4.161 6.906 55.065", "Si -2.498 3.576 55.065", "Ti -1.388 6.905 50.281", "Si 0.832 8.015 50.946", "Si 0.277 6.350 48.295", "Si -0.834 8.570 48.298", "Ti 1.387 9.680 53.073", "Si -0.833 8.570 52.583", "Si 0.832 8.016 55.065", "Si -0.278 10.235 55.065"], "doped": ["Si -1.582 3.877 7.852", "Ge 1.146 6.705 7.807", "Si -0.002 8.294 9.161", "Si -1.350 6.920 10.532", "Ge -2.709 5.556 9.108", "Ge -4.169 4.171 10.506", "Si -0.043 11.060 11.907", "Si -1.383 9.685 13.294", "Ge -2.762 8.300 11.901", "Ge 1.329 1.370 13.288", "Si -0.055 2.756 14.682", "Si 4.154 6.927 16.068", "Ge 2.779 5.535 14.675", "Ge 1.323 4.157 16.064", "Si -0.067 5.545 17.454", "Ge -2.782 2.771 17.454", "Si -1.583 9.426 7.852", "Ge 1.146 1.156 7.807", "Si -0.001 2.745 9.161", "Si -1.350 1.371 10.531", "Ge 2.839 5.557 9.107", "Ge 1.380 4.171 10.506", "Si -0.043 5.511 11.908", "Si -1.383 4.136 13.294", "Ge 2.787 8.299 11.901", "Ge 1.330 6.919 13.288", "Si -0.054 8.306 14.682", "Si -1.395 6.927 16.066", "Ge -2.770 5.535 14.674", "Ge 1.322 9.705 16.065", "Si -0.066 11.093 17.455", "Ge -2.782 8.320 17.452", "H -2.648 2.873 7.623", "H -1.130 4.266 6.492", "H 0.110 5.599 7.576", "H 1.552 7.171 6.410", "H -2.649 8.422 7.622", "H -1.129 9.815 6.492", "H -5.438 5.599 7.578", "H 1.552 1.621 6.410", "Si -1.406 4.167 18.841", "Ge 1.308 6.942 18.842", "Si -0.079 8.331 20.231", "Si -1.419 6.952 21.620", "Ge -2.794 5.557 20.229", "Ge 1.298 9.729 21.617", "Si 5.458 5.572 23.001", "Si -1.428 9.745 24.390", "Ge -2.806 8.342 23.009", "Ge 1.281 1.415 24.396", "Si -0.105 2.807 25.785", "Si -1.444 1.429 27.177", "Ge 2.733 5.582 25.782", "Ge 1.276 4.203 27.168", "Si -0.116 5.609 28.536", "Ge -2.828 2.814 28.577", "Si -1.407 9.714 18.842", "Ge 1.310 1.394 18.841", "Si -0.078 2.784 20.229", "Si -1.419 1.405 21.613", "Ge 2.753 5.556 20.229", "Ge 1.297 4.179 21.621", "Si -0.091 5.569 23.009", "Si -1.433 4.187 24.393", "Ge -2.805 2.793 23.002", "Ge 1.288 6.967 24.393", "Si -0.098 8.364 25.776", "Si -1.442 6.980 27.146", "Ge -2.825 5.573 25.781", "Ge 1.271 9.749 27.186", "Si 5.427 5.595 28.573", "Ge -2.825 8.355 28.543", "Si -1.443 4.242 29.930", "Ge 1.248 6.980 29.957", "Si -0.132 8.384 31.346", "Si -1.473 7.007 32.736", "Ge -2.835 5.604 31.339", "Ge 1.260 9.772 32.734", "Si -0.134 0.174 34.009", "Si 4.111 4.389 35.403", "Ge -2.819 8.364 34.201", "Ge 1.198 1.442 35.579", "Si -0.134 2.873 36.988", "Ge 2.651 5.602 36.941", "Si -1.467 9.745 29.944", "Ge 1.270 1.446 29.948", "Si -0.105 2.874 31.310", "Si -1.465 1.464 32.599", "Ge 2.674 5.559 31.336", "Ge 1.236 4.210 32.816", "Si -0.209 5.622 34.170", "Si -1.505 4.132 35.495", "Ge 2.722 8.309 34.054", "Ge 1.222 7.025 35.524", "Si 0.242 8.899 36.689", "Ge -3.335 5.097 36.806", "Ti 1.372 9.620 39.443", "Ti -0.812 8.556 43.511", "Si 1.408 9.666 44.092", "P -0.772 8.529 38.635", "Si 0.860 7.987 41.485", "Si -0.245 10.210 41.483", "Ti -2.963 7.474 39.489", "Ti 0.303 0.781 43.484", "Si -3.034 7.439 44.087", "Si 0.269 0.825 38.970", "Si -3.577 5.773 41.434", "Si 0.866 2.447 41.463", "Ti -0.784 2.999 39.506", "Ti 2.515 7.447 43.493", "Si -0.813 3.003 44.087", "Si 2.622 7.377 38.807", "Si 4.191 6.873 41.467", "Si -2.477 3.551 41.461", "Ti 3.620 5.158 39.504", "Ti 1.409 4.117 43.502", "Si 3.628 5.231 44.090", "Si 1.348 4.144 38.377", "Si 3.070 3.555 41.477", "Si 1.969 5.776 41.456", "Ti 0.271 6.386 39.511", "Ti -1.921 5.219 43.486", "Si 0.296 6.335 44.087", "Si -1.931 5.207 38.812", "Si -0.247 4.679 41.465", "Si -1.367 6.893 41.481", "Ti -3.592 5.783 46.300", "Si -0.259 10.223 45.688", "Ti 3.067 3.565 46.300", "Si 0.849 2.452 45.684", "Ti -0.262 4.673 46.299", "Si -2.479 3.563 45.684", "Ti 4.177 6.895 46.299", "Si 1.959 5.785 45.684", "Ti 0.847 8.005 46.300", "Si -1.371 6.891 45.684", "Ti -0.271 10.230 50.284", "Si -3.603 5.792 50.947", "Si 1.398 9.672 48.299", "Si 0.289 0.794 48.301", "Ti -3.052 7.461 53.073", "Si 0.279 0.801 52.585", "Si -3.607 5.796 55.065", "Si 0.832 2.467 55.065", "Ti 0.839 2.461 50.283", "Si 3.056 3.572 50.947", "Si -3.041 7.452 48.298", "Si 1.399 4.123 48.299", "Ti 3.606 5.241 53.073", "Si 1.389 4.130 52.585", "Si 3.051 3.577 55.065", "Si 1.942 5.796 55.065", "Ti -2.490 3.571 50.283", "Si -0.273 4.682 50.947", "Si -0.821 3.013 48.298", "Si -1.930 5.231 48.300", "Ti 0.277 6.351 53.073", "Si -1.941 5.240 52.585", "Si -0.278 4.686 55.065", "Si -1.388 6.906 55.065", "Ti 1.949 5.790 50.282", "Si 4.166 6.902 50.948", "Si 3.618 5.233 48.299", "Si 2.507 7.452 48.300", "Ti -0.833 3.022 53.073", "Si 2.499 7.460 52.584", "Si 4.161 6.906 55.065", "Si -2.498 3.576 55.065", "Ti -1.380 6.900 50.283", "Si 0.837 8.011 50.947", "Si 0.288 6.342 48.298", "Si -0.823 8.562 48.299", "Ti 1.387 9.680 53.073", "Si -0.831 8.570 52.584", "Si 0.832 8.016 55.065", "Si -0.278 10.235 55.065"]}, "notes_on_the_results": {"warnings": ["On some of the other sites r²SCAN's Fermi level reaches a band edge, which limits their shifts.", "In r²SCAN a site about halfway to the interior of Si₀.₅Ge₀.₅ differs from the like site there by −0.11 eV, so that reference depends on its depth or its neighbours."]}, "run_times": ["r²SCAN relaxation in our DFT code, 30 runs (176 to 177 atoms): 296 to 943 s each on 16 vCPUs (AMD EPYC).", "search of the dopant's sites with the learned potential PET-MAD (176 atoms): 746 s on 16 vCPUs (AMD EPYC).", "r²SCAN single point in our DFT code, 30 runs (2 to 176 atoms): 5 to 676 s each on 16 vCPUs (AMD EPYC).", "HSE06 single point in our DFT code, 6 runs (176 atoms): 303 to 439 s each on 60 vCPUs (AMD EPYC, Intel Xeon).", "HSE06 single point in our DFT code, 6 runs (176 atoms): 143 to 330 s each on 32 vCPUs (AMD EPYC).", "HSE06 single point in our DFT code, 2 runs (2 atoms): 6 to 7 s each on 16 vCPUs (AMD EPYC).", "r²SCAN relaxation in our DFT code, 5 runs (352 atoms): 294 to 677 s each on 32 vCPUs (AMD EPYC).", "r²SCAN single point in our DFT code, 4 runs (352 atoms): 255 to 674 s each on 32 vCPUs (AMD EPYC).", "r²SCAN band edges of a bulk crystal in our DFT code, 2 runs (4 atoms): 8 to 9 s each on 16 vCPUs (AMD EPYC).", "HSE06 band edges of a bulk crystal in our DFT code (4 atoms): 20 s on 16 vCPUs (AMD EPYC)."]}